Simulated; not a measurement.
{"formula": "La5Au4Zn", "space_group": "P4/mmm", "property": "orbital make-up of the electronic states", "method": {"name": "r²SCAN, with Löwdin's projections of the states", "program": "our DFT code", "known_error": "In our tests on 61 crystals, our DFT code and VASP agreed within 0.05 eV on a centre and 1 point on a share nine times in ten, but another choice of orbitals often changes a share by 10 to 60% of itself, and typically moves a centre by 0.1 eV, or by 0.3 for an early metal's d and 0.7 for a metal's p."}, "notes": ["Our DFT code projects the states on free atoms' orbitals, made orthogonal by Löwdin's method, and our own script averages over energy, so counts and shares are approximate.", "A shell's centre is the mean energy of the middle 80% of its filled states, over all its element's atoms, and its marks are the means around their 10% and 90% points. Its count includes its share of the bonds, so a formally empty shell has one too.", "In our tests against measurement (in arXiv:1505.05245 and arXiv:2007.11150), r²SCAN put the d states of Zn and Cd 1.6 to 3.2 eV too high.", "Energies are from the Fermi level, and states are counted down to −12 eV, or −17 for La 5d and Zn 3d. A shell may have gaps between its marks, so its centre is a mean and needn't be a level. Weight in a distant band can pull a mark far out, and the centre too.", "Densities of states are of both spins, and are converged to about 5%, except beside narrow peaks and in dips. Those at the Fermi level are averaged over about 0.1 eV, so beside a steep edge they take in its tail.", "The rest of the states lies in shells that aren't named, such as most elements' outer s, or in no orbital, as between the atoms. Most metals' empty p shells aren't projected on, so their neighbours' counts and shares take in part of that weight.", "The d shell of La is wide enough to take in part of the neighbours' states, so its weight in the filled states and at the Fermi level can be too high.", "The f shell of La is empty in the free atom, so its count is mixed in from other states, and its weight in the filled states and at the Fermi level depends much on the projection.", "These states are calculated without spin–orbit coupling, which would split Au 5d."], "structure": {"cell": {"a": 3.777, "c": 18.749}, "sites": [["La", "1a", 0, 0, 0], ["La", "2g", 0, 0, 0.2006], ["La", "2g", 0, 0, 0.4015], ["Au", "2h", 0.5, 0.5, 0.0998], ["Au", "2h", 0.5, 0.5, 0.3026], ["Zn", "1d", 0.5, 0.5, 0.5]], "relaxed_in": "r²SCAN", "starting_structure": "a calculated one from the Alexandria database"}, "values": {"filled_shells": {"La 5d": {"electrons_per_atom": 2.3, "centre_eV": -2.19, "lower_mark_eV": -5.2, "upper_mark_eV": -0.2}, "La 4f": {"electrons_per_atom": 0.2, "centre_eV": -1.83, "lower_mark_eV": -5.0, "upper_mark_eV": -0.1}, "Au 5d": {"electrons_per_atom": 9.6, "centre_eV": -4.84, "lower_mark_eV": -5.3, "upper_mark_eV": -4.1}, "Zn 3d": {"electrons_per_atom": 9.9, "centre_eV": -7.17, "lower_mark_eV": -7.2, "upper_mark_eV": -7.1}}, "states_at_the_fermi_level_per_eV_per_atom": 0.78, "mean_states_per_eV_per_atom_in_ranges_from_the_fermi_level": {"−1.5 to 0 eV": 0.66, "−0.3 to 0 eV": 0.81, "0 to 0.3 eV": 0.85, "0 to 1.5 eV": 1.3}, "shares_at_the_fermi_level_percent": {"La 5d": 68, "La 4f": 8, "Au 5d": 5, "the rest": 20}, "states_at_the_fermi_level_per_eV_per_atom_of_its_element": {"La 5d": 1.06, "La 4f": 0.12, "Au 5d": 0.09, "Zn 3d": 0.02}}, "ground_state": {"method": "r²SCAN", "program": "our DFT code", "energy_above_hull_meV_per_atom": 49, "magnetic_order": "none"}, "notes_on_the_results": {"notes": ["Within 1.5 eV of the Fermi level the density of states, per eV and atom and averaged over about 0.1 eV, is highest (2.80) at the upper end of that range. Within 1.5 eV of the Fermi level it is lowest (0.30) at the lower end of that range."]}, "run_times": {"this_property": ["Our DFT code, r²SCAN single point with density of states (10 atoms, 300 k-points, 1,156-point k-mesh for the density of states): 26 s on 16 vCPUs (AMD EPYC)."]}}